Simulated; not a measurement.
{"formula": "TlZn(SO4)Cl", "space_group": "P2_1/c", "property": "effective masses", "method": {"name": "r²SCAN without spin–orbit coupling or phonons, as the bare bands' conductivity masses, averaged over each edge's carriers at 300 K", "program": "The DFT code and BoltzTraP2 26.3.1"}, "notes": ["A carrier's mass is the harmonic mean over directions.", "The distance to the next band is the least at one k-point, among the states within 0.1 eV of the edge.", "Spin–orbit coupling on its heavy atoms can change the masses markedly.", "Coordinates of k are in the reciprocal axes of the conventional cell.", "The remaining notes are on the crystal's structure and ground state.", "The gap in r²SCAN is typically 20 to 30% too narrow, by our tests.", "With spin–orbit coupling a gap in r²SCAN is usually too narrow, so it needn't be nearer the real one than the gap without."], "caution": "Some of these results are doubtful; see the notes after them.", "values": {"electron_mass_mₑ": 0.9, "electron_masses_by_direction_mₑ": {"at 3° from a": 0.61, "at 3° from the normal to the ab plane": 0.87, "along b": 1.8}, "electron_density_of_states_mass_mₑ": 0.96, "effective_density_of_conduction_states_at_300_K_per_cm3": 2.4e+19, "conduction_bottom_at": "zone-boundary point k = (0.5, 0, 0)", "distance_to_the_next_conduction_band_eV": 0.2, "hole_mass_mₑ": 4.2, "hole_masses_by_direction_mₑ": {"at 6° from [101]": 2.6, "along b": 4.8, "at 13° from [10−1]": 7.6}, "hole_density_of_states_mass_mₑ": 4.0, "effective_density_of_valence_states_at_300_K_per_cm3": 2e+20, "valence_top_at": "zone-boundary point k = (0.5, 0, 0)", "distance_to_the_next_valence_band_eV": 0.0}, "structure": {"cell": {"a": 7.223, "b": 9.594, "c": 8.113, "beta": 94.11}, "sites": [["Tl", "4e", 0.1299, 0.0888, 0.291], ["Zn", "4e", 0.4053, 0.6997, 0.4623], ["S", "4e", 0.3884, 0.0624, 0.7282], ["Cl", "4e", 0.1231, 0.682, 0.5441], ["O", "4e", 0.2054, 0.0692, 0.6416], ["O", "4e", 0.385, 0.1431, 0.886], ["O", "4e", 0.4465, 0.5838, 0.2665], ["O", "4e", 0.4648, 0.6189, 0.8729]], "relaxed_in": "r²SCAN", "starting_structure": "a measured one from the Crystallography Open Database"}, "ground_state": {"method": "r²SCAN", "program": "dft", "energy_above_hull_meV_per_atom": 0, "magnetic_order": "none"}, "notes_on_the_results": {"on_the_method": {"known_error": "We have no test on bands as narrow as its holes', whose masses depend strongly on the functional, and whose real carriers often hop as small polarons."}}, "run_times": {"this_property": ["r²SCAN single point with band energies, 6 runs (32 atoms, 16 k-points): from 12 s (bands at 14 k-points) to 71 s (bands at 320 k-points) on 16 vCPUs (AMD EPYC), summing to 4.1 min.", "BoltzTraP2, band interpolation and Boltzmann transport (32 atoms, 8 bands, 498 irreducible k-points): 14 s on 4 vCPUs (AMD EPYC).", "Together these used 67 vCPU-minutes."]}}